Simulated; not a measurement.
{"material": "amorphous SiO₂", "defect": "B in place of Si", "method": "These results are calculated by density functional theory, in the hybrid HSE06 unless a key names another functional. The film is modelled by 6 periodic cells, with no surface, which were chosen from 12 for a low energy, a wide gap and few dangling bonds. First the learned potential PET-MAD-S 1.6 quenched them from the melt at about 80 K/ps, with springs to keep hot anions from pairing. r²SCAN then aged each by keeping whichever of over 100 local disturbances lowered it, and r²SCAN+rVV10 relaxed it to zero stress. Plain r²SCAN then relaxed its atoms once more. Each site is a random Si atom of a cell. The film only relaxes about the defect, and isn't melted or annealed with it, so an impurity that was there during growth may be bonded otherwise. Our plane-wave PAW DFT code relaxed each charge at fixed volume and spin, first in r²SCAN (500 eV) from distorted starts and from the neighbouring charges' structures, and then in HSE06 (450 eV) from the best of those, at the k-point (¼, ¼, ¼), with Γ too for the band edges. Spin–orbit coupling and zero-point motion are left out. Charged cells have Kumagai and Oba's correction, and vertical levels that of Gake et al., both in our own code, with the film's dielectric constants from perturbation theory in r²SCAN, at Γ in one to three of its cells.", "known_error": "In our tests, mostly on vacancies, H and main-group guests in oxides and nitrides, a site's thermodynamic level in HSE06 moved by 0.05 eV in VASP at the same structures (root mean square), by 0.2 in a cell four times as large, and by 0.2 with 60% more starts, which moved a mean of six sites by 0.1. Most hardly moved, and a few by 1 eV or more. Those starts moved HSE06's vertical levels by 0.4 eV, and formation energies in both HSE06 and r²SCAN by 0.2, apart from two sites in Si₃N₄. Where we compared them, HSE06's gaps of such cells lay from about 1.5 eV under measured ones (SiO₂ and AlN) to about 1 over (Nb₂O₅), so whether a level near an edge is in a real film's gap isn't settled.", "check_against_measurements": "In HSE06, eleven vertical levels in amorphous oxides were 0.9 eV from measured absorption, photoemission and detrapping energies (root mean square), which misses our bar of 0.6, though an absorption also has the attraction that these leave out. The error in a change was 1.2 eV, against 2.1 for predicting none. HSE06's thermodynamic levels in two silicate glasses failed against redox potentials in melts: under 80% of pairs were in order, and changes were worse than predicting none. A melt compensates each charge and these cells don't, and the errors follow the defect's charge, by about 1 eV for each unit.", "warnings": ["Some of these results are doubtful; see the notes after them."], "definitions": "A level is the Fermi level at which two relaxed charges are equal in energy, whatever barrier lies between them. A vertical level keeps the atoms of its first charge, and has no attraction between electron and hole. Each method's edges are its own highest filled and lowest empty levels of the same cell with nothing added. They can be tail states, and they and the film's own traps can lie on the miscoordinated atoms that a fast quench leaves. U is the level at which a charge gains an electron less that at which it loses one. It is given only at sites where every carrier is on or beside the defect, and the spin on the B changes in both steps with no bond between anions made or broken, so its mean needn't be the difference of the mean levels. A carrier counts as spread if under about half of it lies in a sphere of 15 atoms' volume. So small a cell can't hold a shallow, hydrogen-like state. A state with no unpaired electron is spin-restricted. Each method has its own state of each charge, which is the lowest that it found, except that one with a spread carrier has to be 0.7 eV lower to count, and one with a carrier trapped elsewhere 0.5 eV. Charges that weren't tried can be lower, as the film itself can trap further carriers. A bond is any contact within 0.45 Å of the covalent radii's sum that no third atom bridges at over 80°. Formation energies have the Fermi level at the method's own valence edge, and exchange atoms with α-rhombohedral B and Si. They leave out what the glass itself gained, where undoing the defect shows a gain. If the B held all the change, its formal valence would be the charge plus 4.", "charges_tried": ["0", "−1"], "sites": 6, "levels": [{"charges": "0/−1", "above_valence_edge_in_hse06_ev": {"mean": 2.5, "standard_deviation": 0.44, "sites": 6}, "below_conduction_edge_in_hse06_ev": {"mean": 4.99, "standard_deviation": 0.46, "sites": 6}, "above_valence_edge_by_site_in_hse06_ev": [2.45, 2.28, 1.99, 2.63, 3.29, 2.36], "above_valence_edge_where_all_carriers_are_on_or_beside_the_defect_in_hse06_ev": {"mean": 2.27, "standard_deviation": 0.2, "sites": 4}, "above_valence_edge_in_r2scan_ev": {"mean": 1.58, "standard_deviation": 0.41, "sites": 6}, "notes_on_hse06": ["At 4 of the 6 sites the spin changes on the atoms beside the B, and hardly on the B itself.", "At 2 of the 6 sites a carrier lies mainly on the film's atoms beyond the defect's first neighbours at charge 0, in a trap that the film has anyway or that the defect made."]}], "vertical_levels": [{"from_charge": "0", "to_charge": "−1", "above_valence_edge_in_hse06_ev": {"mean": 4.74, "standard_deviation": 0.58, "sites": 4}, "below_conduction_edge_in_hse06_ev": {"mean": 2.76, "standard_deviation": 0.55, "sites": 4}, "above_valence_edge_by_site_in_hse06_ev": [5.19, 5.04, 3.9, null, null, 4.84], "notes_on_hse06": ["At 2 of the 6 sites there is no value, as a carrier lay away from the defect, the orbital nearest the gap wasn't the defect's, the changed state wasn't found on it, or a calculation failed. The mean leaves such sites out."]}, {"from_charge": "−1", "to_charge": "0", "above_valence_edge_in_hse06_ev": {"mean": 0.85, "standard_deviation": 0.05, "sites": 6}, "below_conduction_edge_in_hse06_ev": {"mean": 6.64, "standard_deviation": 0.05, "sites": 6}, "above_valence_edge_by_site_in_hse06_ev": [0.9, 0.84, 0.88, 0.9, 0.79, 0.79]}], "states_in_hse06": [{"charge": "0", "sites_by_where_its_carriers_lie": {"on or beside the defect": 4, "some trapped elsewhere in the film": 2}, "sites_where_it_is_the_lowest_of_the_charges_tried_somewhere_in_the_gap": 6, "sites_by_unpaired_electrons": {"1": 6}, "sites_by_element_with_most_spin": {"O": 6}, "the_guests_spin_and_bonds_are_of": "the 4 of these sites with no carrier elsewhere", "spin_on_the_added_B_where_the_state_has_unpaired_electrons": {"mean": 0.0, "standard_deviation": 0.0, "sites": 4}, "bonds_of_the_added_B": {"O": {"mean_number": 3.2, "mean_length_angstrom": 1.4}}, "formation_energy_in_r2scan_ev": {"mean": 4.37, "standard_deviation": 0.25, "sites": 6}}, {"charge": "−1", "sites_where_it_is_the_lowest_of_the_charges_tried_somewhere_in_the_gap": 6, "sites_by_unpaired_electrons": {"0": 6}, "bonds_of_the_added_B": {"O": {"mean_number": 4.0, "mean_length_angstrom": 1.47}}, "formation_energy_in_r2scan_ev": {"mean": 5.94, "standard_deviation": 0.31, "sites": 6}}], "film": {"cells": 6, "atoms_in_a_cell": {"O": 72, "Si": 36}, "atoms_of_all_its_cells_by_number_of_bonds_in_r2scan": {"O": {"2": 432}, "Si": {"4": 216}}, "density_in_r2scan_rvv10_g_per_cm3": 2.26, "static_dielectric_constant_in_r2scan": 3.8, "electronic_dielectric_constant_in_r2scan": 2.14, "gap_in_hse06_ev": 7.49, "gap_in_r2scan_ev": 6.37, "cells_found_to_trap_one_hole_stably_with_nothing_added_in_hse06": "2 of 6", "cells_found_to_trap_one_electron_stably_with_nothing_added_in_hse06": "1 of 6"}, "notes_on_the_results": {"warnings": ["HSE06 often shares a hole between two O in silica, as at five of our six sites of Al there, where spin resonance finds it on one."]}, "run_times": ["a batch of r²SCAN relaxations in our DFT code, 54 runs (108 atoms): 15 to 723 s each on 16 vCPUs (AMD EPYC, Intel Xeon).", "a batch of r²SCAN single points in our DFT code, 6 runs (108 atoms): 9 to 12 s each on 16 vCPUs (AMD EPYC).", "a batch of HSE06 relaxations in our DFT code, 25 runs (108 atoms): 53 to 2,289 s each on 16 vCPUs (AMD EPYC).", "a batch of HSE06 single points in our DFT code, 12 runs (108 atoms): 28 to 511 s each on 16 vCPUs (AMD EPYC)."]}